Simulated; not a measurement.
{"title": "The residual resistivity of Al3Hf (D022) with a long-range order of 0.00", "composition, at.%": {"Hf": 25.0, "Al": 75.0}, "the perfect crystal": "Al3Hf (D022), I4/mmm (139)", "series": ["The residual resistivity of Al3Hf (D022) as it loses its order", "The residual resistivity of aluminides with a long-range order of about 0"], "method": "The Kubo–Greenwood formula, summed by our own script on the levels and velocities of plane-wave PAW DFT in VASP 6.6.1, in r²SCAN, PBEsol and LDA, all on structures that PBEsol relaxed at 400 eV on 2×2×2 k-points. Each method has one self-consistent run on each cell, on 8 other inequivalent k-points, at 400 eV, with a Gaussian smearing of 0.1 eV and the PBE PAW datasets Al and Hf_pv. The runs have no spin, and no moments were tried. A periodic cell conducts perfectly by itself, so each one's conductivity, as a mean over directions, was summed with an added scattering rate η of 0.1 to 0.5 eV (a Lorentzian's half width), and fitted to 1/(ρ + aη) + cη. The result is the cells' mean ρ, and the extrapolation is our own. The atoms are at rest, so it leaves out phonons, as well as grain boundaries, surfaces, spin–orbit coupling and localisation beyond the cell.", "structures found by": "Three supercells of different shapes each had 48 Hf and 144 Al sites. In each, 36 random atoms of each element swapped places. The long-range order is 1 less the shares of each element's sites that hold the other, so that 0 is random. Each cell was shaken and relaxed on the learned potential PET-MAD, and PBEsol then relaxed its atoms and its cell. The disorder is frozen in, and wasn't annealed. We didn't calculate whether the crystal would hold so much, or would hold it in this form, so a real film may instead have other defects, clusters or a second phase.", "our tests": "We compared about 680 of our results with about 3 defects for each 100 sites, in PBEsol, with the dilute limit by another method and program, which they needn't match exactly. In hosts with ample carriers, about 530 defects with no spin gave a median of 0.99 times that limit, with four fifths between 0.78 and 1.22 times, and all between 0.3 and 2.5. Another 70 weak scatterers, whose limit is under 5 µΩ·cm, gave 0.8 to 2.3 times, and 34 that were run with spin 0.2 to 1.9. In semimetals and other hosts with few carriers, 46 gave 0.1 to 3.3 times. That leaves out the cases that we call unresolved and ten whose guests lay in another place, and no larger amount was compared. The functionals share these errors, so their spread is no bound on them.", "lab check": "This method narrowly passed its lab check on crystals. r²SCAN (or PBEsol, for three with moments) was off by a factor of 1.32 on average, where our limit for passing is 1.35, against the measured residual resistivities of 21 crystals with 2 to 26% of vacancies or solutes. It gave 0.6 to 1.3 times the measured value, but 3.5 times for one nitride whose perfect crystal is unstable. It put in the right order all ten pairs that differ only in amount, and whose measured values differ by over 20%. None had interstitials or exchanged atoms, and none was of NiAl, TiN, Ru, Mo, Rh or Ir.", "doubts": ["Some of these results are doubtful; see the notes after them."], "results": {"r²SCAN": {"the residual resistivity, in µΩ·cm": 121, "the same from each cell alone, µΩ·cm": [115, 130, 118], "the same from η of 0.2 to 0.6 eV, µΩ·cm": 120, "states at the Fermi level, per eV and atom": 0.45, "the perfect crystal's states there": 0.27, "energy over the perfect crystal, eV per atom": 0.246}, "PBEsol": {"the residual resistivity, in µΩ·cm": 117, "the same from each cell alone, µΩ·cm": [111, 125, 115], "the same from η of 0.2 to 0.6 eV, µΩ·cm": 116, "states at the Fermi level, per eV and atom": 0.5, "the perfect crystal's states there": 0.3, "energy over the perfect crystal, eV per atom": 0.226}, "LDA": {"the residual resistivity, in µΩ·cm": 117, "the same from each cell alone, µΩ·cm": [111, 126, 115], "the same from η of 0.2 to 0.6 eV, µΩ·cm": 116, "states at the Fermi level, per eV and atom": 0.5, "the perfect crystal's states there": 0.31, "energy over the perfect crystal, eV per atom": 0.232}}, "the methods' range, as % of their mean": 3, "each element's rough share of the states at the Fermi level within the atoms' spheres, in r²SCAN, %": {"Hf": 74, "Al": 26}, "the relaxed cells, in PBEsol": {"density, g/cm³": 6.17, "the perfect crystal's density, g/cm³": 6.36, "swelling over the perfect crystal with as many sites, % by volume (unsure by 0.5 points or more)": 3.1, "the largest principal strain of any cell against the perfect crystal, at equal volumes, % (unsure by up to 2 points)": 11.9, "rms move of the atoms from their sites, Å": 0.3, "shortest and typical distance from an atom of the first element to the nearest of the second, Å": {"Hf–Hf": [2.86, 2.97], "Hf–Al": [2.63, 2.81], "Al–Al": [2.51, 2.74]}}, "the first cell": {"vectors, Å": [[-8.533, 7.952, -8.213], [4.074, 11.843, 8.315], [12.807, 3.801, -8.386]], "atoms, Å": [["Al", -4.31, 19.53, 0.11], ["Al", 4.35, 11.76, -12.45], ["Al", -6.37, 7.8, -6.1], ["Al", 4.4, 13.65, -14.59], ["Al", -0.08, 9.85, -10.38], ["Al", 6.17, 3.97, -2.16], ["Al", -2.31, 7.95, -6.15], ["Al", -2.19, 6.06, -4.02], ["Al", 10.64, 9.64, -8.25], ["Al", -0.12, 5.98, -1.98], ["Al", -0.25, 8.06, -3.93], ["Al", 1.84, 8.25, -6.0], ["Al", -0.31, 9.98, -6.13], ["Al", 2.34, 9.79, -12.35], ["Al", 2.16, 9.95, -8.33], ["Al", 4.3, 9.84, -10.27], ["Al", 2.09, 11.75, -10.41], ["Al", -0.03, 3.87, -0.06], ["Al", 4.19, 15.69, -12.44], ["Al", 2.03, 4.04, 2.03], ["Al", 12.81, 9.65, -6.4], ["Al", 1.93, 6.14, -4.03], ["Al", 1.97, 5.98, -0.1], ["Al", 1.99, 8.17, -1.92], ["Al", 4.46, 7.56, -8.66], ["Al", 4.36, 9.63, -6.62], ["Al", 6.46, 9.81, -12.27], ["Al", 6.52, 9.81, -8.37], ["Al", 8.58, 9.8, -10.3], ["Al", 6.3, 11.89, -10.36], ["Al", 4.09, 3.95, -0.2], ["Al", -2.29, 11.98, -6.3], ["Al", 4.15, 5.95, 1.85], ["Al", 6.23, 5.92, -0.3], ["Al", 8.54, 5.96, -2.23], ["Al", 6.14, 8.11, -2.06], ["Al", 8.7, 7.47, -8.36], ["Al", 8.67, 7.57, -4.53], ["Al", 10.71, 7.48, -6.42], ["Al", 8.52, 9.62, -6.45], ["Al", 2.2, 13.66, -12.53], ["Al", 4.16, 13.73, -10.41], ["Al", 10.63, 7.82, -2.24], ["Al", -2.32, 10.02, -4.04], ["Al", 10.47, 14.05, -8.31], ["Al", -0.18, 10.09, -1.79], ["Al", -0.26, 11.88, -4.14], ["Al", 1.94, 11.76, -6.22], ["Al", -0.06, 13.88, -6.25], ["Al", -0.02, 8.02, 0.08], ["Al", 2.05, 7.79, 1.98], ["Al", -0.29, 10.07, 1.94], ["Al", 1.79, 10.13, -3.95], ["Al", 3.84, 10.13, -1.93], ["Al", 1.81, 12.01, -1.92], ["Al", 4.3, 11.8, -8.31], ["Al", 4.25, 11.48, -4.37], ["Al", 6.38, 11.83, -6.35], ["Al", 4.1, 13.64, -6.25], ["Al", 6.33, 13.85, -12.48], ["Al", 6.33, 13.85, -8.32], ["Al", 8.45, 13.9, -10.25], ["Al", 14.64, 9.78, -4.26], ["Al", 6.06, 17.9, -8.37], ["Al", -4.53, 14.08, -2.12], ["Al", 14.84, 11.9, -2.45], ["Al", 4.0, 8.03, 0.0], ["Al", 4.1, 7.79, 3.98], ["Al", 6.19, 7.86, 1.77], ["Al", 4.27, 9.86, 2.04], ["Al", 6.63, 9.59, -4.47], ["Al", 6.42, 9.81, 0.01], ["Al", 8.67, 9.71, -2.35], ["Al", 8.39, 11.83, -8.31], ["Al", 10.51, 11.9, -6.5], ["Al", 0.12, 15.73, -3.98], ["Al", 2.09, 15.69, -6.28], ["Al", 2.06, 17.75, -8.26], ["Al", 10.46, 11.91, -2.25], ["Al", -2.19, 14.22, 0.34], ["Al", -0.11, 13.85, -2.2], ["Al", -2.19, 15.59, -2.02], ["Al", 12.71, 15.32, -4.14], ["Al", 1.94, 12.1, 2.34], ["Al", -0.15, 13.89, 2.52], ["Al", 2.06, 13.57, -4.19], ["Al", 2.4, 13.57, 0.19], ["Al", 4.21, 13.39, -2.14], ["Al", 4.06, 15.82, -8.38], ["Al", 4.05, 15.58, -4.16], ["Al", 4.03, 17.73, -6.11], ["Al", 2.1, 9.84, 3.73], ["Al", 6.41, 21.41, -8.25], ["Al", -4.25, 17.49, -1.92], ["Al", 4.43, 11.71, 0.08], ["Al", 4.19, 11.71, 4.14], ["Al", 6.4, 11.73, 2.1], ["Al", 4.18, 13.7, 2.18], ["Al", 6.29, 13.66, -4.2], ["Al", 6.33, 13.64, -0.03], ["Al", 8.13, 15.75, -4.14], ["Al", 10.55, 15.85, -6.23], ["Al", 8.46, 17.68, -5.92], ["Al", -0.09, 17.63, -1.97], ["Al", -0.16, 19.65, -4.06], ["Al", 10.37, 11.72, 2.11], ["Al", 8.3, 13.73, 2.05], ["Al", 10.41, 13.87, -4.33], ["Al", 12.68, 13.33, -1.94], ["Al", 10.84, 15.36, -2.21], ["Al", 4.07, 19.77, -7.89], ["Al", 4.26, 21.89, -6.09], ["Al", 0.17, 15.42, 0.11], ["Al", -4.07, 3.99, -3.95], ["Al", 2.0, 15.81, 2.34], ["Al", -4.27, 5.91, -6.02], ["Al", 2.06, 17.61, -4.03], ["Al", 3.97, 17.73, -1.98], ["Al", 1.88, 19.71, -2.08], ["Al", 2.08, 13.84, 4.35], ["Al", 10.79, 5.5, -8.44], ["Al", -0.01, 1.87, -2.04], ["Al", -2.08, 3.97, -1.94], ["Al", 4.04, 15.78, 0.19], ["Al", -0.02, 3.95, -4.03], ["Al", 6.11, 17.66, -4.02], ["Al", 1.93, 5.89, -8.23], ["Al", 8.2, 17.31, -2.03], ["Al", 8.38, 19.43, -8.17], ["Al", 10.63, 19.62, -5.79], ["Al", 8.57, 21.4, -6.11], ["Al", 6.2, 13.78, 4.22], ["Al", 2.05, 1.9, -0.06], ["Al", 4.23, 1.86, -2.25], ["Al", 1.98, 3.99, -2.12], ["Al", 8.15, 15.78, 0.12], ["Al", 4.13, 3.97, -4.17], ["Al", 5.93, 4.17, -6.22], ["Al", 10.6, 17.53, -3.87], ["Al", 12.89, 17.46, -2.18], ["Al", 6.77, 7.84, -10.3], ["Al", 12.92, 15.44, -0.31], ["Al", -0.06, 11.82, -12.14], ["Al", 2.46, 11.57, -14.53], ["Hf", 6.35, 2.05, -4.31], ["Hf", -2.28, 9.97, -8.35], ["Hf", -4.37, 7.89, -8.21], ["Hf", -4.4, 8.07, -3.95], ["Hf", -4.44, 10.04, -6.24], ["Hf", -2.21, 7.99, -1.79], ["Hf", -0.06, 8.04, -8.25], ["Hf", 3.99, 6.08, -2.14], ["Hf", 4.09, 8.38, -4.11], ["Hf", 6.44, 7.59, -6.56], ["Hf", -4.44, 12.09, -4.11], ["Hf", 6.28, 5.99, -4.08], ["Hf", 2.11, 13.68, -8.34], ["Hf", -2.25, 12.19, -2.01], ["Hf", -0.12, 11.89, -8.39], ["Hf", 12.61, 11.88, -4.51], ["Hf", 2.02, 10.18, 0.29], ["Hf", 6.17, 15.85, -10.31], ["Hf", 6.32, 11.54, -2.25], ["Hf", 8.54, 11.74, -4.37], ["Hf", 8.36, 13.96, -6.28], ["Hf", 8.45, 7.83, -0.2], ["Hf", -0.1, 17.54, -6.1], ["Hf", 10.66, 9.65, -4.52], ["Hf", 12.58, 10.05, -2.2], ["Hf", -2.18, 14.05, -4.3], ["Hf", -0.14, 12.3, 0.21], ["Hf", 2.25, 15.36, -1.97], ["Hf", 6.07, 15.82, -6.22], ["Hf", 14.94, 15.25, -2.28], ["Hf", 8.41, 13.9, -2.12], ["Hf", 5.93, 15.63, -2.02], ["Hf", 8.42, 16.16, -8.29], ["Hf", -2.26, 17.56, -4.06], ["Hf", -2.13, 17.39, 0.14], ["Hf", 6.12, 11.72, 6.19], ["Hf", 8.5, 11.69, -0.1], ["Hf", 10.57, 13.94, 0.23], ["Hf", 4.03, 19.81, -4.12], ["Hf", 6.33, 19.59, -6.04], ["Hf", 1.85, 17.67, 0.11], ["Hf", 6.12, 15.69, 2.1], ["Hf", -0.03, 6.02, -6.03], ["Hf", 2.18, 7.77, -10.32], ["Hf", 8.58, 19.55, -3.79], ["Hf", 3.87, 6.18, -6.09], ["Hf", 6.54, 5.48, -8.69], ["Hf", 8.64, 5.25, -6.38]]}, "notes_on_the_results": {"doubts": ["A cell changed its shape by 12%, which a film's surroundings might not allow. So it may no longer have the named structure."]}, "run_times": ["relaxations with the learned potential PET-MAD, and not DFT, 4 runs (192 atoms): 24 to 168 s each on 4 vCPUs (AMD EPYC, Intel Xeon).", "PBEsol relaxation, in VASP, 8 runs (192 atoms): 427 to 3,617 s each on 32 vCPUs (AMD EPYC, Intel Xeon).", "r²SCAN single point with optical matrix elements, in VASP, 6 runs (192 atoms): 1,116 to 2,554 s each on 32 vCPUs (AMD EPYC, Intel Xeon).", "PBEsol single point with optical matrix elements, in VASP, 6 runs (192 atoms): 679 to 1,687 s each on 32 vCPUs (AMD EPYC, Intel Xeon).", "LDA single point with optical matrix elements, in VASP, 6 runs (192 atoms): 717 to 1,726 s each on 32 vCPUs (AMD EPYC, Intel Xeon)."]}